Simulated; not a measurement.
{"formula": "Cs3AsTe3", "space_group": "C2/m", "property": "spin–orbit splittings at the band edges", "method": {"name": "r²SCAN with spin–orbit coupling", "program": "dft", "known_error": "In our tests on 11 semiconductors with no atom heavier than tellurium, r²SCAN's split-off energies were typically 5% under the measured ones (in Carrier and Wei, arXiv:cond-mat/0403409), while its gaps are usually too narrow, and its spin splittings have had only one test against measurement (Sakano et al., arXiv:1205.3005)."}, "notes": ["The bands, and so the gap, were made self-consistent with spin–orbit coupling, with no atom moved.", "The crystal has an inversion, which with time reversal keeps every level twofold, so no band's spins are split.", "Coordinates of k are in the reciprocal axes of the conventional cell.", "The remaining notes are on the crystal's structure and ground state.", "The gap in r²SCAN+rVV10 is typically 20 to 30% too narrow, by our tests."], "caution": "The crystal's structure or ground state is in some doubt; see the notes after the results.", "structure": {"cell": {"a": 10.052, "b": 14.561, "c": 9.552, "beta": 95.25}, "sites": [["Cs", "4g", 0, 0.1769, 0], ["Cs", "4h", 0, 0.2247, 0.5], ["Cs", "4i", 0.3663, 0, 0.1416], ["As", "4i", 0.2044, 0, 0.6565], ["Te", "4i", 0.0453, 0, 0.2878], ["Te", "8j", 0.19, 0.3545, 0.2104]], "relaxed_in": "r²SCAN+rVV10", "starting_structure": "a calculated one from the Alexandria database"}, "values": {"r²SCAN_gap_without_the_coupling_eV": 1.49, "r²SCAN_gap_with_the_coupling_eV": 1.41, "valence_top_at": "zone-boundary point k = (0, 0, 0.5)", "conduction_bottom_at": "near k = (0.42, 0, 0.08)", "valence_spin_splitting_meV": 0, "valence_spin_splitting_coefficient_α_eV_Å": 0, "conduction_spin_splitting_meV": 0, "conduction_spin_splitting_coefficient_α_eV_Å": 0}, "ground_state": {"method": "r²SCAN+rVV10", "program": "dft", "energy_above_hull_meV_per_atom": 60, "magnetic_order": "none"}, "notes_on_the_results": {"notes": ["Without the coupling, neither edge is a threefold level that lies clear of the other bands, so no split-off energy is given.", "The remaining notes are on the crystal's structure and ground state.", "Another structure of this formula, one built by analogy with a form of Cs₃SnTe₃, in space group C2/c, lies 52 meV per atom below the crystal."]}, "run_times": {"this_property": ["r²SCAN single point (14 atoms, 18 k-points): 20 s on 4 vCPUs (Intel Xeon).", "r²SCAN single point (14 atoms, 63 k-points): 7 s on 16 vCPUs (AMD EPYC).", "r²SCAN single point with band energies, 3 runs (14 atoms, 18 k-points): from 11 s (bands at 58 k-points) to 19 s (bands at 22 k-points) on 16 vCPUs, summing to 49 s.", "r²SCAN+SOC single point with band energies (14 atoms, 18 k-points, with a search for the band edges over many further k-points): 48 s on 16 vCPUs (Intel Xeon).", "Together these used 29 vCPU-minutes."]}}